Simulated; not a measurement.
{"formula": "ZnSc2Se4", "space_group": "Fd-3m", "property": "lattice thermal conductivity", "of": {"temperature_K": 300}, "method": {"name": "the phonons' Boltzmann equation with three-phonon, four-phonon and isotope scattering, and wave-like tunnelling between branches, on forces from r²SCAN", "program": "The DFT code, phono3py 4.13 and FourPhonon 1.3, with our own scripts for the force constants", "known_error": "In our test of r²SCAN near 300 K on 44 crystals that are bonded in three dimensions, it lay typically 13% above single crystals' measured values and 50% above polycrystals', and one in ten was off by a factor of 2."}, "notes": ["The crystal is taken as perfectly ordered, and any mixing of its elements on one kind of site, as in a solid solution, would usually lower the conductivity, and greatly if their masses differ widely.", "The conductivity is a mean over directions, for the perfect lattice as it is at 0 K, whether or not that survives to this temperature.", "The force constants were fitted to the forces in 44 randomly displaced supercells, with Born charges found by perturbation theory with r²SCAN.", "The strongest bonds set the cubic forces' share, which says little of a loosely held atom.", "The carriers' medians are weighted by the heat that each mode carries, and that of the free path needn't be the product of the other two. These medians follow whichever modes still carry the heat, so more scattering can raise them.", "Branches are counted from the lowest at each wavevector.", "The phonons' mesh has 729 wavevectors, and a listed mode's share of the heat is that of all its equivalent wavevectors together. The modes nearest Γ also stand for the longer waves that the mesh misses, so their shares, and those of the lowest frequencies, depend on the mesh.", "Tunnelling between branches is in the conductivity, and is left out of the shares of the heat and of the medians.", "Wavevectors q are in the reciprocal axes of the conventional cell."], "structure": {"origin_choice": 2, "cell": {"a": 10.999}, "sites": [["Zn", "8a", 0.125, 0.125, 0.125], ["Sc", "16d", 0.5, 0.5, 0.5], ["Se", "32e", 0.2545, 0.2545, 0.2545]], "relaxed_in": "r²SCAN", "starting_structure": "a calculated one from the Materials Project"}, "values": {"conductivity_W_per_m_K": 6.6, "isotopically_pure_conductivity_W_per_m_K": 6.7, "conductivity_in_100_nm_grains_W_per_m_K": 3.5, "frequency_below_which_heat_is_carried_in_100_nm_grains_cm-1": {"50%": 56, "90%": 151}, "percent_of_heat_by_the_lowest_three_branches_in_100_nm_grains": 64, "lattice_thermal_diffusivity_mm2_per_s": 4.0, "isochoric_heat_capacity_MJ_per_m3_K": 1.65, "heat_carriers": {"median_free_path_nm": 100, "median_speed_km_per_s": 2.4, "median_lifetime_ps": 33, "percent_of_heat_capacity_that_carries_half_the_heat": 0.81}, "frequency_below_which_heat_is_carried_cm-1": {"50%": 43, "90%": 108}, "percent_of_heat_by_frequency_cm-1": {"0 to 20": 16, "20 to 40": 32, "40 to 60": 26, "60 to 80": 9, "80 to 100": 5, "100 to 120": 4, "120 to 140": 2, "140 to 160": 2, "over 160": 5}, "percent_of_heat_by_branch": {"1": 25, "2": 31, "3": 23, "4": 1, "5": 2, "6": 3, "7 to 42": 15}, "modes_that_carry_the_most_heat": [{"branch": 3, "at": "q = (1/9, 1/9, 1/9)", "equivalent_wavevectors": 8, "frequency_cm-1": 29, "speed_km_per_s": 4.9, "lifetime_ps": 79, "percent_of_heat": 7.4}, {"branch": 3, "at": "q = (1/3, 1/9, 1/9)", "equivalent_wavevectors": 24, "frequency_cm-1": 52, "speed_km_per_s": 4.4, "lifetime_ps": 25, "percent_of_heat": 4.0}, {"branch": 2, "at": "q = (1/9, 1/9, 1/9)", "equivalent_wavevectors": 8, "frequency_cm-1": 14, "speed_km_per_s": 2.3, "lifetime_ps": 190, "percent_of_heat": 3.9}, {"branch": 1, "at": "q = (1/9, 1/9, 1/9)", "equivalent_wavevectors": 8, "frequency_cm-1": 14, "speed_km_per_s": 2.3, "lifetime_ps": 190, "percent_of_heat": 3.9}, {"branch": 2, "at": "q = (2/9, 0, 0)", "equivalent_wavevectors": 6, "frequency_cm-1": 18, "speed_km_per_s": 2.6, "lifetime_ps": 200, "percent_of_heat": 3.9}, {"branch": 1, "at": "q = (2/9, 0, 0)", "equivalent_wavevectors": 6, "frequency_cm-1": 18, "speed_km_per_s": 2.6, "lifetime_ps": 200, "percent_of_heat": 3.9}, {"branch": 2, "at": "q = (1/3, 1/9, 1/9)", "equivalent_wavevectors": 24, "frequency_cm-1": 28, "speed_km_per_s": 2.4, "lifetime_ps": 67, "percent_of_heat": 3.1}, {"branch": 3, "at": "q = (2/9, 2/9, 0)", "equivalent_wavevectors": 12, "frequency_cm-1": 46, "speed_km_per_s": 4.5, "lifetime_ps": 34, "percent_of_heat": 3.1}], "heat_capacity_weighted_anharmonic_linewidth_percent_of_frequency": 1.4, "cubic_forces_at_classical_thermal_displacements_percent_of_harmonic": 20, "four_phonon_percent_of_heat_carrying_phonons_scattering": 7, "tunnelling_percent_of_conductivity": 4}, "ground_state": {"method": "r²SCAN", "program": "dft", "energy_above_hull_meV_per_atom": 14, "magnetic_order": "none"}, "notes_on_the_results": {"notes": ["The conductivity would be 8% higher without four-phonon scattering, and 1% lower in the relaxation-time approximation.", "Our own correction for the longest sound waves, which phono3py's mesh samples poorly, gives 13% of the conductivity.", "The grains' walls are taken to scatter every phonon. The conductivity in grains includes 0.23 W/(m K) of tunnelling, which was calculated again with the walls' scattering added to the modes' widths.", "Tunnelling isn't calculated again for the mean values without four-phonon scattering and with one isotope of each element, but is held at 0.25 W/(m K).", "By the fitted force constants, the lowest optical mode at Γ is 74 cm⁻¹, with 70% of its kinetic energy on Se and 30% on Sc; and the lowest mode of the waves that double the cell, at L, is 48 cm⁻¹, moving the atoms mostly across the wavevector, with 70% of its kinetic energy on Se and 22% on Sc. A mode can be low because its atoms are heavy, so these shares needn't show which atom is held most loosely.", "A separate calculation of its harmonic spectrum, by frozen waves, found no imaginary mode at its own wavevectors.", "The remaining notes are on the crystal's structure and ground state.", "At its size, the gap in r²SCAN is typically 20 to 40% too narrow, by our tests, and can be under half the real one."]}, "run_times": {"this_property": ["Drawing of randomly displaced supercells: 1 s on 4 vCPUs (AMD EPYC).", "r²SCAN single point, 48 runs: from 13 s (42 atoms, 9 k-points) to 47 s (70 atoms, 12 k-points) on 16 vCPUs, summing to 20 min.", "r²SCAN DFPT permittivity and Born charges with their ground state (14 atoms, 5×5×5 k-mesh, 7×7×7 k-mesh for the density and further k-points of its own for the field's response): 2.0 min on 4 vCPUs (Intel Xeon 6975P-C).", "phono3py and FourPhonon, phonon Boltzmann transport with three-phonon scattering and randomly sampled four-phonon processes, after a fit of force constants to given forces (14 atoms, 729 three-phonon q-points): 1.7 min on 16 vCPUs (AMD EPYC).", "Together these used 5.9 vCPU-hours."]}}